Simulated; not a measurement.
{"formula": "BaCaB2O5", "space_group": "P2_1/c", "property": "relaxed structure and formation energy", "method": {"name": "r²SCAN", "program": "dft", "known_error": "On oxides and halides in our tests, it missed measured formation enthalpies by 0.07 eV per atom and volumes by 1% on average. Its competing phases and elements may have used any of our builds. Put on one zero, their energies agreed within 0.13 meV per atom in nine of ten, but about one magnetic run in fifty ended in another state."}, "notes": ["A learned potential took the relaxation's first steps, and DFT finished it. No distortion of lower symmetry was looked for, except any that an order of spins or orbitals brings, so the crystal may be unstable against one.", "The hull is built from a list of measured and predicted phases of these elements, in the same method. Most of those were relaxed by a learned potential and then loosely by DFT, which in a few left the potential's cell as it was.", "A label such as Ba1 counts that element's sites, in the structure's order.", "The formation energy is relative to bcc Ba, fcc Ca, α-rhombohedral B and O₂ molecules.", "Our list of phases has no other structure of this formula, so none was compared.", "The gap in r²SCAN is typically 20 to 30% too narrow, by our tests."], "values": {"formation_energy_eV_per_atom": -3.037, "energy_above_hull_meV_per_atom": 2, "cohesive_energy_eV_per_atom": 6.45, "band_gap_eV": 5.18, "gap_is_direct": true, "least_direct_gap_eV": 5.18, "density_g_per_cm3": 3.74, "volume_Å3_per_atom": 13.75, "magnetic_order": "none", "dimensions_of_bonding": 3, "is_polar": false, "nearest_neighbours_Å": {"B–O": 1.35, "Ca–O": 2.32, "Ba–O": 2.62}, "neighbours": {"Ba1": "9 O at 2.64 to 3.29 Å [2 more O at 3.86 to 3.94 Å]", "Ba2": "7 O at 2.62 to 3.02 Å [2 more O at 3.44 to 3.46 Å]", "Ca1 and Ca2": "6 O at 2.32 to 2.38 Å [CaO₆ octahedron, angles 77 to 108°]", "B1, B2, B3 and B4": "3 O at 1.35 to 1.45 Å", "O1": "2 B at 1.43 and 1.45 Å (121° apart) and 2 Ba at 2.74 and 3.02 Å", "O2, O3 and O8": "1 B at 1.35 to 1.36 Å, 2 Ca at 2.37 to 2.38 Å and 1 Ba at 2.87 to 3.07 Å", "O4, O5, O6 and O7": "1 B at 1.35 to 1.36 Å, 1 Ca at 2.32 to 2.35 Å and 2 Ba at 2.62 to 2.80 Å", "O9": "1 B at 1.35 Å, 2 Ca at 2.36 Å and 1 Ba at 3.29 Å", "O10": "2 B at 1.43 and 1.45 Å (122° apart) and 2 Ba at 2.70 and 3.11 Å"}, "shortest_distances_of_other_pairs_Å": {"Ba–B": 3.13, "Ca–Ca": 3.64, "Ba–Ca": 3.97}, "lowest_mixture_of_other_formulas": [{"formula": "Ba2Ca(BO3)2", "space_group": "C2/m", "share_of_atoms": 0.407, "formation_energy_eV_per_atom": -3.101, "structure_is_from": "the Materials Project"}, {"formula": "Ba2CaB6O12", "space_group": "R-3", "share_of_atoms": 0.389, "formation_energy_eV_per_atom": -2.918, "structure_is_from": "the Materials Project"}, {"formula": "Ca3(BO3)2", "space_group": "R-3c", "share_of_atoms": 0.204, "formation_energy_eV_per_atom": -3.146, "structure_is_from": "the Materials Project"}], "energy_above_that_mixture_meV_per_atom": 2}, "measured": ["Measured: density 3.759 g/cm³ (single crystal, calculated from X-ray cell, X-ray diffraction)."], "structure": {"cell": {"a": 6.564, "b": 20.587, "c": 8.223, "beta": 117.02}, "sites": [["Ba", "4e", 0.0077, 0.2212, 0.2684], ["Ba", "4e", 0.4778, 0.0313, 0.2383], ["Ca", "4e", 0.011, 0.5853, 0.7682], ["Ca", "4e", 0.4954, 0.1635, 0.7484], ["B", "4e", 0.1346, 0.5585, 0.4253], ["B", "4e", 0.1453, 0.0652, 0.4075], ["B", "4e", 0.3472, 0.6911, 0.0847], ["B", "4e", 0.3715, 0.1877, 0.0827], ["O", "4e", 0.0481, 0.0908, 0.2228], ["O", "4e", 0.1614, 0.1072, 0.5393], ["O", "4e", 0.2171, 0.5851, 0.5943], ["O", "4e", 0.2191, 0.5031, 0.389], ["O", "4e", 0.2291, 0.0042, 0.4314], ["O", "4e", 0.273, 0.7471, 0.5762], ["O", "4e", 0.2813, 0.2438, 0.1077], ["O", "4e", 0.2913, 0.1548, 0.9225], ["O", "4e", 0.3225, 0.6546, 0.9403], ["O", "4e", 0.4412, 0.6599, 0.2614]], "relaxed_in": "r²SCAN", "before_relaxation": {"source": "a calculated one from the Materials Project", "space_group": "P2_1/c", "cell": {"a": 6.656, "b": 20.832, "c": 8.292, "beta": 116.96}, "sites": [["Ba", "4e", 0.0075, 0.2207, 0.2671], ["Ba", "4e", 0.4786, 0.0309, 0.2385], ["Ca", "4e", 0.0103, 0.5852, 0.7674], ["Ca", "4e", 0.4961, 0.1639, 0.7484], ["B", "4e", 0.1351, 0.5584, 0.425], ["B", "4e", 0.1458, 0.0649, 0.4077], ["B", "4e", 0.3477, 0.6908, 0.0846], ["B", "4e", 0.3702, 0.1876, 0.0825], ["O", "4e", 0.0462, 0.0906, 0.2232], ["O", "4e", 0.1643, 0.1068, 0.54], ["O", "4e", 0.2171, 0.5853, 0.5934], ["O", "4e", 0.2189, 0.503, 0.3893], ["O", "4e", 0.2288, 0.0042, 0.4304], ["O", "4e", 0.2731, 0.7478, 0.5776], ["O", "4e", 0.2811, 0.2438, 0.1062], ["O", "4e", 0.2921, 0.1546, 0.9229], ["O", "4e", 0.3197, 0.6546, 0.9392], ["O", "4e", 0.446, 0.6595, 0.2609]]}}, "notes_on_the_results": {"notes": ["Through its 9 O, Ba1 shares edges with 2 Ba, 4 Ca and 4 B, and corners with 2 Ba, 2 Ca and 3 B. Through its 7 O, Ba2 shares edges with 2 Ba, 1 Ca and 2 B, and corners with 2 Ba, 4 Ca and 5 B. Through its 6 O, Ca1 shares edges with 2 Ba and 2 Ca, and corners with 4 Ba and 6 B. Through its 6 O, Ca2 shares edges with 3 Ba and 2 Ca, and corners with 2 Ba and 6 B. Through their 3 O, B1 and B4 each share an edge with 1 Ba, and corners with 3 Ba, 3 Ca and 1 B (B–O–B 121 to 122°). Through their 3 O, B2 and B3 each share edges with 2 Ba, and corners with 1 Ba, 3 Ca and 1 B (B–O–B 121 to 122°).", "The relaxed crystal is itself among the listed phases, one from the Materials Project, and the Materials Project or the COD lists a sample in its space group.", "No moments survive from a start with parallel spins.", "The band gap is direct, at Γ."]}, "run_times": {"relaxation_and_ground_state": ["The learned potential PET-MAD, first guess at the structure, which DFT may not use (72 atoms): 25 s on 4 vCPUs (Intel Xeon).", "r²SCAN single point, 2 runs (72 atoms): 81 s (10 k-points, spin-polarised) and 1.8 min (40 k-points) on 4 vCPUs (Intel Xeon 6975P-C).", "r²SCAN relaxation (72 atoms, 10 k-points, 6 steps): 66 s on 4 vCPUs (Intel Xeon 6975P-C).", "r²SCAN single point with band energies (72 atoms, 10 k-points, bands at 64 k-points): 4 s on one H100 GPU.", "r²SCAN single point with band energies (72 atoms, 10 k-points, bands at 5 k-points): 39 s on 4 vCPUs (AMD EPYC 9R45).", "Together these used 21 vCPU-minutes and 4 s of an H100."]}}